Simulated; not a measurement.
{"formula": "BeH2", "space_group": "Ibam", "property": "relaxed structure and ground state", "method": {"name": "LAK", "program": "VASP 6.6.1", "in_general": "The crystal is relaxed with density functional theory in VASP, a plane-wave PAW code, using LAK, a meta-GGA functional, with spin. DFT starts from a learned potential's guess (PET-MAD or PET-OMat) where that lies near the starting structure, and from the starting structure too where the guess goes far. A few collinear magnetic orders are tried wherever a moment survives, and the relaxation keeps the starting symmetry unless such an order lowers it. All this is at 0 K, for perfectly ordered crystals, without zero-point energy, spin–orbit coupling, a Hubbard U or long-range dispersion forces. VASP gives the energies, forces and stresses, and our own optimiser moves the atoms and the cell, with the stress corrected for the finite cutoff."}, "structure": {"cell": {"a": 4.169, "b": 9.094, "c": 7.684}, "sites": [["Be", "4a", 0, 0, 0.25], ["Be", "8j", 0.1261, 0.168, 0], ["H", "8j", 0.2118, 0.8062, 0], ["H", "16k", 0.2206, 0.0873, 0.1512]], "relaxed_in": "LAK", "starting_structure": "a measured one from the Crystallography Open Database", "before_relaxation": {"space_group": "Ibam", "cell": {"a": 4.16, "b": 9.082, "c": 7.707}, "sites": [["Be", "4a", 0, 0, 0.25], ["Be", "8j", 0.1253, 0.1699, 0], ["H", "8j", 0.2177, 0.8055, 0], ["H", "16k", 0.1949, 0.0895, 0.1515]]}}, "values": {"volume_Å3_per_atom": 8.09, "density_g_per_cm3": 0.75, "formation_energy_eV_per_atom": -0.102, "band_gap_eV": 6.34, "least_direct_gap_eV": 6.34, "magnetic_order": "none"}, "measured": ["Measured at an unlisted temperature: a = 4.160 Å, b = 9.082 Å and c = 7.707 Å (Smith et al., Solid State Communications 67, 491, 1988; COD 1540992). The relaxed volume is 0.1% larger. In the measured cell, the relaxed fractional coordinates put every atom but H within 0.02 Å of its measured place, and every H within 0.11 Å. A measured place of H is often rough, above all where it was found with X-rays, which hardly see H and put it too near the atom that it is bonded to."], "notes_on_the_results": {"notes": ["Relaxed BeH₂: space group Ibam, 18 atoms in the primitive cell, 8.09 Å³ per atom, 0.75 g/cm³", "Neighbours: Be1 has 4 H at 1.43 Å [BeH₄ tetrahedron, angles 100 to 116°]. Be2 has 4 H at 1.43 Å [BeH₄ tetrahedron]. H1 has 2 Be at 1.43 Å (128° apart). H2 has 2 Be at 1.43 Å (123° apart). The shortest Be–Be distance is 2.51 Å.", "Formation energy: −0.102 eV per atom, from hcp Be (space group P6_3/mmc) and H₂ molecules.", "Magnetism: no moments survive from a start with parallel spins.", "Band gap (LAK): 6.34 eV, direct, at the zone-boundary point k = (0, 1, 0). Here k is in the reciprocal axes of the conventional cell."]}, "run_times": {"this_calculation": ["VASP, LAK single point, 2 runs (18 atoms): 65 s (45 k-points, spin-polarised, light settings) and 73 s (144 k-points) on 4 vCPUs (AMD EPYC).", "The learned potential PET-OMat, finite-difference Hessian to precondition DFT's relaxation (18 atoms): 10 s on 4 vCPUs (AMD EPYC).", "VASP, LAK relaxation (18 atoms, 45 k-points, 3 steps): 1.9 min on 4 vCPUs (AMD EPYC).", "VASP, LAK single point with band energies (18 atoms, 72 k-points, bands at 102 k-points): 4.2 min on 4 vCPUs (Intel Xeon).", "Together these used 34 vCPU-minutes."]}}